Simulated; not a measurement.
{"formula": "Ag2ZnScF7", "space_group": "Imm2", "property": "band gap", "method": {"name": "HSE06, without phonons or spin–orbit coupling, but for the values that name the coupling", "program": "dft", "known_error": "In our tests on 80 compounds of Cu or Ag, HSE06 missed the measured gap by 0.35 eV on average, and was usually too narrow."}, "notes": ["Coordinates of k are in the reciprocal axes of the conventional cell."], "structure": {"cell": {"a": 7.445, "b": 10.61, "c": 7.785}, "sites": [["Ag", "4c", 0.2431, 0, 0], ["Ag", "4d", 0, 0.2635, 0.2146], ["Zn", "4c", 0.2477, 0, 0.4661], ["Sc", "4d", 0, 0.2485, 0.7186], ["F", "2a", 0, 0, 0.3762], ["F", "2b", 0, 0.5, 0.0489], ["F", "4d", 0, 0.1552, 0.948], ["F", "4d", 0, 0.3474, 0.4932], ["F", "8e", 0.1979, 0.133, 0.6458], ["F", "8e", 0.1999, 0.3663, 0.7857]], "relaxed_in": "r²SCAN", "starting_structure": "a calculated one from the Materials Cloud three-dimensional crystals database, as copied in the data set Massive Atomic Diversity"}, "values": {"band_gap_eV": 3.97, "gap_type": "indirect", "valence_top_at": "zone-boundary point k = (0.5, 0, 0.5)", "conduction_bottom_at": "Γ", "least_direct_gap_eV": 4.06, "least_direct_gap_at": "Γ", "band_gap_with_spin_orbit_eV": 3.91}, "ground_state": {"method": "r²SCAN", "program": "dft", "energy_above_hull_meV_per_atom": 12, "band_gap_eV": 2.38, "magnetic_order": "none"}, "notes_on_the_results": {"notes": ["The gap with spin–orbit coupling is HSE06's, less the 0.06 eV that the coupling takes from the gap in r²SCAN on this structure."]}, "run_times": {"this_property": ["HSE06 single point with band energies (22 atoms, 3×3×3 k-mesh, bands at 1 k-point): 28 s on 16 vCPUs (AMD EPYC).", "r²SCAN+SOC single point with band energies (22 atoms, 3×3×3 k-mesh, with a search for the band edges over many further k-points): 67 s on 16 vCPUs (AMD EPYC).", "Together these used 25 vCPU-minutes.", "Of these, the runs added for a study of the band edges with spin–orbit coupling (methods run: r²SCAN+SOC) used 18 vCPU-minutes.", "A calculation may also rest on runs that weren't added for it."]}}